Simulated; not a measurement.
{"formula": "KF", "space_group": "Fm-3m", "property": "sound speeds, the Debye temperature, and rough estimates of the thermal conductivity", "method": {"name": "Christoffel's equation for sound, starting from the crystal as relaxed in LAK", "program": "VASP 6.6.1", "run_in": "LAK", "by_quantity": ["Debye temperature, longitudinal speed of sound, transverse speed of sound: LAK, from the elastic constants"], "in_general": "The elastic constants, from strained cells in the ground state's own method, give the speeds and the Debye temperature. Cahill's model gives the conductivity of a glass, and Slack's formula a rough one for the crystal, with no scattering calculated and the anharmonicity guessed from Poisson's ratio. In our test on 51 measured crystals, with r²SCAN's elastic constants, Slack's was typically off by a factor of 2.6, either way. The ground state's own program gives the stresses. Our own scripts fit the elastic constants to them, and apply the published formulas."}, "values": {"longitudinal_sound_speed_of_a_polycrystal_in_km/s": 5.11, "shear_sound_speed_of_a_polycrystal_in_km/s": 2.76, "Debye_mean_of_the_sound_speeds_in_km/s": 2.97, "highest_sound_speed_in_any_direction_in_km/s": 5.99, "lowest_sound_speed_in_any_direction_in_km/s": 2.16, "acoustic_impedance_of_a_polycrystal_in_MRayl": 13.4, "Debye_temperature_from_the_elastic_constants_in_K": 335, "least_lattice_thermal_conductivity_at_300_K_by_Cahill's_model_in_W/(m_K)": 0.77, "lattice_thermal_conductivity_at_300_K_by_Slack's_formula_in_W/(m_K)": 6.2}, "structure": {"cell": {"a": 5.276}, "sites": [["K", "4a", 0, 0, 0], ["F", "4b", 0.5, 0.5, 0.5]], "relaxed_in": "LAK", "starting_structure": "a measured one from the Crystallography Open Database"}, "notes_on_the_results": {"notes": ["Sound, from the elastic constants by VASP's LAK: in a polycrystal 5.11 km/s lengthwise and 2.76 in shear, from a bulk modulus of 41.9 GPa, a shear modulus of 20.0 GPa and a density of 2.63 g/cm³. Its acoustic impedance is 13.4 MRayl.", "The three waves' speeds in km/s are 5.99, 2.16 and 2.16 along a. Over all directions they range from 2.16 to 5.99.", "Debye temperature: 335 K, from a mean speed of 2.97 km/s, which is over the single crystal's directions and weights the slowest waves most.", "Cahill's model gives 0.77 W/(m K) at 300 K for the conductivity that its lattice would have as a glass, which is roughly the least that it could have.", "Slack's formula gives 6.2 W/(m K) at 300 K, for 2 atoms in the primitive cell and a Grüneisen parameter of 1.74, which is only guessed from Poisson's ratio, 0.29. No scattering of phonons was calculated."]}, "run_times": {"this_calculation": ["The learned potential PET-OMat, finite-difference Hessian to precondition DFT's relaxation, 2 runs (2 atoms): 1 s each on 4 vCPUs (AMD EPYC).", "VASP, LAK relaxation in a fixed cell for the elastic constants, 2 runs (2 atoms, 8×8×8 k-mesh, 1 step): 20 to 21 s each on 4 vCPUs (AMD EPYC).", "Together these used 2.9 vCPU-minutes."]}}